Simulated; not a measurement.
{"formula": "GaSiF5", "space_group": "Immm", "property": "effective masses", "method": {"name": "r²SCAN without spin–orbit coupling or phonons, as the bare bands' conductivity masses, averaged over each edge's carriers at 300 K", "program": "The DFT code and BoltzTraP2 26.3.1", "known_error": "In our tests against HSE06 with spin–orbit coupling, r²SCAN's mean masses were 8% off for the electrons of 12 semiconductors and 13% off for the holes of nine, which were mostly too light."}, "notes": ["A carrier's mass is the harmonic mean over directions.", "The distance to the next band is the least at one k-point, among the states within 0.1 eV of the edge.", "Values are capped at 50 mₑ. A heavier mass is only rough, and the interpolation's noise can make it far too light.", "Coordinates of k are in the reciprocal axes of the conventional cell.", "The remaining notes are on the crystal's structure and ground state.", "The gap of a halide in r²SCAN is typically 25 to 35% too narrow, by our tests."], "structure": {"cell": {"a": 3.575, "b": 7.304, "c": 8.301}, "sites": [["Ga", "2a", 0, 0, 0], ["Si", "2c", 0.5, 0.5, 0], ["F", "2d", 0.5, 0, 0.5], ["F", "4h", 0, 0.2283, 0.5], ["F", "4i", 0, 0, 0.3013]], "relaxed_in": "r²SCAN", "starting_structure": "a calculated one from the Alexandria database"}, "values": {"electron_mass_mₑ": 1.1, "electron_masses_by_direction_mₑ": {"along a": 0.36, "along b": 36, "along c": "over 50"}, "electron_density_of_states_mass_mₑ": 6.9, "effective_density_of_conduction_states_at_300_K_per_cm3": 4.6e+20, "conduction_bottom_at": "zone-boundary point k = (0.5, 0, 0.5)", "distance_to_the_next_conduction_band_eV": 2.47, "hole_mass_mₑ": 2.4, "hole_masses_by_direction_mₑ": {"along a": 0.85, "along b": 16, "along c": "over 50"}, "hole_density_of_states_mass_mₑ": 9.2, "effective_density_of_valence_states_at_300_K_per_cm3": 7e+20, "valence_top_at": "zone-boundary point k = (0.5, 0.5, 0)", "distance_to_the_next_valence_band_eV": 1.94}, "ground_state": {"method": "r²SCAN", "program": "dft", "energy_above_hull_meV_per_atom": 131, "magnetic_order": "none"}, "notes_on_the_results": {"notes": ["Electrons, whose edge lies at the zone-boundary point k = (0.5, 0, 0.5): 0.36 mₑ along a, 35.8 along b and 93 along c, with a harmonic mean of 1.05. Their density-of-states mass, with all bands and valleys, is 6.93 mₑ. At the edge's own wavevector, the next band lies 2.68 eV higher. Among the states within 0.1 eV of the edge, that vertical distance falls to about 2.47 eV.", "Holes, whose edge lies at the zone-boundary point k = (0.5, 0.5, 0): 0.85 mₑ along a, 16.2 along b and 67 along c, with a harmonic mean of 2.39. Their density-of-states mass, with all bands and valleys, is 9.16 mₑ. At the edge's own wavevector, the next band lies 2.05 eV lower. Among the states within 0.1 eV of the edge, that vertical distance falls to about 1.94 eV."]}, "run_times": {"this_property": ["r²SCAN single point with band energies, 3 runs (7 atoms, 80 k-points): from 8 s (bands at 98 k-points) to 11 s (bands at 206 k-points) on 4 vCPUs (AMD EPYC), summing to 28 s.", "r²SCAN single point with band energies, 2 runs (7 atoms, 80 k-points, bands at 320 k-points): 7 s each on 16 vCPUs (AMD EPYC).", "BoltzTraP2, band interpolation and Boltzmann transport (7 atoms, 2 bands, 543 irreducible k-points): 6 s on 4 vCPUs (AMD EPYC).", "Together these used 6.0 vCPU-minutes."]}}